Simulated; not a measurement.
{"formula": "Sc3Pd2Ga4", "space_group": "C2/m", "property": "optical response and colour of a metal", "method": {"name": "r²SCAN", "program": "dft", "known_error": "In our tests on 21 metals, its reflectance near 633 nm missed the measured one by 4 percentage points in the median, but by 19 to 28 in copper, TiN and AuAl₂, and in an earlier test by 38 in VN."}, "notes": ["The spectrum is that of independent particles, without local fields or spin–orbit coupling. The free electrons' damping isn't calculated, but taken as 0.1 eV. The transitions between bands are smeared by 0.1 eV, and their lifetimes, which would smooth peaks and dips, are left out.", "A reflectance is a flat surface's at normal incidence, and the colour is that of its mirror reflection in daylight. They and ε are means over polarisations. The film is free-standing and has that mean ε, and the sunlight is AM1.5G. The sphere is far smaller than the wavelength, and a value for a range is a mean over photon energy.", "The lowest plasmon is taken as the first energy at which ε₁ rises through zero with an ε₂ under 2, or under 5 if that zero is sharp. The strongest peak of energy loss can lie far higher. Over 8 eV ε₁ often grazes zero, so the plasmon can be many eV wide, and another zero could have counted. Its energy hasn't been tested against measurement."], "structure": {"cell": {"a": 9.769, "b": 4.362, "c": 8.262, "beta": 117.65}, "sites": [["Sc", "2a", 0, 0, 0], ["Sc", "4i", 0.3386, 0, 0.3282], ["Pd", "4i", 0.3888, 0, 0.7239], ["Ga", "4i", 0.0871, 0, 0.4184], ["Ga", "4i", 0.3081, 0, 0.9738]], "relaxed_in": "r²SCAN", "starting_structure": "a calculated one from the Alexandria database"}, "values": {"unscreened_plasma_energy_of_free_electrons_eV": 3.24, "least_unscreened_plasma_energy_over_polarisations_eV": 2.75, "polarisation_of_plasmon_and_onset": "in the direction in which the crystal conducts best", "lowest_plasmon_eV": 13.93, "interband_onset_eV": null, "reflectance_percent": {"450 nm": 43, "550 nm": 50, "633 nm": 54, "650 nm": 55}, "permittivity_at_633_nm": {"ε1": -2.5, "ε2": 17}, "interband_ε2": {"0.5 eV": 43, "0.75 eV": 43, "1 eV": 49, "1.25 eV": 28, "1.5 eV": 23, "2 eV": 16, "3 eV": 11, "5 eV": 10}, "plasmonic_quality_−ε1/ε2_at_633_nm": 0.15, "colour_CIELAB": {"L*": 76, "a*": 1, "b*": 7, "C*": 7}, "sunlight_absorbed_by_an_opaque_piece_percent": 44, "daylight_through_a_10_nm_film_percent": 32, "width_of_hyperbolic_range_eV": 0.0, "absorption_of_a_small_sphere_in_water_um2_per_um3": {"400 to 700 nm": 18, "700 to 1350 nm": 5.2}, "mean_interband_ε2_from_800_to_2500_nm": 37}, "ground_state": {"method": "r²SCAN", "program": "dft", "energy_above_hull_meV_per_atom": 29, "magnetic_order": "none"}, "notes_on_the_results": {"notes": ["The free electrons' plasma energy is 3.24 eV (3.6 along b, 3.3 at 39° from a and 2.8 at 11° from c). The plasmon is given for light polarised in the direction in which the crystal conducts best. That polarisation's ε₁ first rises through zero at 1.25 eV, but with an ε₂ of 23 that is too damped to count as a plasmon. The lowest zero that is sharp, or has little loss, is the plasmon at 13.93 eV.", "Up to 8 eV, the mean ε₂ of the transitions between bands has a local peak of 53 at 0.9 eV. For light polarised in the direction in which the crystal conducts best, the ε₂ of the transitions between bands is already over 1 at 0.3 eV, the lowest energy that is looked at, so no onset is given. A clear window, in which it stays under 1 just above the plasmon, is looked for only where the plasmon lies under 5 eV.", "At 633 nm, by axis, ε is −9.8 + 17i at 45° from a, 0.24 + 17i along b and 2.0 + 16i at 17° from c. Depending on the polarisation, the reflectance runs from 48 to 64%, a contrast of 16 points.", "The absorption of a small sphere of it in water has no strong, clear peak between 0.5 and 5 eV, but rises to 51 μm² per μm³ by 5 eV. The sphere's plasmon needs ε₁ near −3.5 and a small ε₂.", "From 0.47 eV to 3.06 eV, ε₁ is negative for one polarisation and positive for another, and that is the widest of several such stretches. But to count as hyperbolic it has to be larger in size than ε₂ in both, and no such range is 0.05 eV wide. Within that stretch it comes nearest at 0.59 eV, where ε is −22 + 39i along b and 28 + 50i at 40° from a."]}, "run_times": {"this_property": ["r²SCAN single point with independent-particle optics (9 atoms, 400 k-points, 200-point k-mesh for the optics, 133 bands, k·p interpolation between the k-points): 1.9 min on 4 vCPUs (AMD EPYC)."]}}